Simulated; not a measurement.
{"formula": "Hf4AlC2Sb", "space_group": "P-6m2", "property": "orbital make-up of the electronic states", "method": {"name": "r²SCAN, with Löwdin's projections of the states", "program": "our DFT code", "known_error": "In our tests on 61 crystals, our DFT code and VASP agreed within 0.05 eV on a centre and 1 point on a share nine times in ten, but another choice of orbitals often changes a share by 10 to 60% of itself, and typically moves a centre by 0.1 eV, or by 0.3 for an early metal's d and 0.7 for a metal's p."}, "notes": ["Our DFT code projects the states on free atoms' orbitals, made orthogonal by Löwdin's method, and our own script averages over energy, so counts and shares are approximate.", "A shell's centre is the mean energy of the middle 80% of its filled states, over all its element's atoms, and its marks are the means around their 10% and 90% points. Its count includes its share of the bonds, so a formally empty shell has one too.", "Energies are from the Fermi level, and states are counted down to −17 eV. A shell may have gaps between its marks, so its centre is a mean and needn't be a level. Weight in a distant band can pull a mark far out, and the centre too.", "Densities of states are of both spins, and are converged to about 5%, except beside narrow peaks and in dips. Those at the Fermi level are averaged over about 0.1 eV, so beside a steep edge they take in its tail.", "The rest of the states lies in shells that aren't named, such as most elements' outer s, or in no orbital, as between the atoms. Most metals' empty p shells aren't projected on, so their neighbours' counts and shares take in part of that weight.", "These states are calculated without spin–orbit coupling, which would split Hf 5d and Sb 5p."], "values": {"filled_shells": {"Hf 5d": {"electrons_per_atom": 3.0, "centre_eV": null, "lower_mark_eV": null, "upper_mark_eV": -0.6}, "Al 3p": {"electrons_per_atom": 2.2, "centre_eV": -2.26, "lower_mark_eV": -5.9, "upper_mark_eV": -0.8}, "C 2p": {"electrons_per_atom": 3.3, "centre_eV": -3.73, "lower_mark_eV": -5.5, "upper_mark_eV": -2.7}, "Sb 5s": {"electrons_per_atom": 1.5, "centre_eV": -10.24, "lower_mark_eV": -12.4, "upper_mark_eV": -5.6}, "Sb 5p": {"electrons_per_atom": 3.4, "centre_eV": -3.96, "lower_mark_eV": null, "upper_mark_eV": -1.2}}, "states_at_the_fermi_level_per_eV_per_atom": 0.28, "mean_states_per_eV_per_atom_in_ranges_from_the_fermi_level": {"−1.5 to 0 eV": 0.42, "−0.3 to 0 eV": 0.36, "0 to 0.3 eV": 0.32, "0 to 1.5 eV": 0.39}, "shares_at_the_fermi_level_percent": {"Hf 5d": 63, "Sb 5p": 21, "Al 3p": 5, "C 2p": 4, "Sb 5s": 1, "the rest": 5}, "states_at_the_fermi_level_per_eV_per_atom_of_its_element": {"Hf 5d": 0.36, "Al 3p": 0.11, "C 2p": 0.05, "Sb 5s": 0.017, "Sb 5p": 0.48}}, "structure": {"cell": {"a": 3.328, "c": 14.108}, "sites": [["Hf", "2g", 0, 0, 0.3373], ["Hf", "2h", "1/3", "2/3", 0.1633], ["Al", "1a", 0, 0, 0], ["C", "2i", "2/3", "1/3", 0.2514], ["Sb", "1d", "1/3", "2/3", 0.5]], "relaxed_in": "r²SCAN", "starting_structure": "a calculated one from the Open Quantum Materials Database"}, "ground_state": {"method": "r²SCAN", "program": "our DFT code", "energy_above_hull_meV_per_atom": 44, "magnetic_order": "none"}, "notes_on_the_results": {"notes": ["Part of Hf 5d lies far down, among the s bands, which pull its lower mark down to −8.5 eV, and can pull its centre too, which comes out at −3.07 eV, so neither is given as a value.", "Part of Sb 5p lies far down, among the s bands, which pull its lower mark down to −7.3 eV, so that isn't given as a value.", "Within 1.5 eV of the Fermi level the density of states, per eV and atom and averaged over about 0.1 eV, is highest (0.62) at the lower end of that range. Within 1.5 eV of the Fermi level it is lowest (0.28) at the Fermi level."]}, "run_times": {"this_property": ["Our DFT code, r²SCAN single point with density of states (8 atoms, 432 k-points, 2,645-point k-mesh for the density of states): 84 s on 4 vCPUs (AMD EPYC)."]}}